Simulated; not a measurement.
{"formula": "Sr2Rh4AuSb3", "space_group": "P-4m2", "property": "plasma frequency and Fermi velocity", "method": {"name": "r²SCAN", "program": "The DFT code and BoltzTraP2 26.3.1", "known_error": "In our tests on 28 metals, its plasma frequencies missed the measured ones by 13% in the median and were mostly too high, most of all in the magnets Fe and FeSn, at 1.7 and 2.6 times the measured."}, "notes": ["BoltzTraP2 interpolated the bands from 814 irreducible k-points. The sums over the Fermi surface are at 300 K, without spin–orbit coupling. The plasma frequency is Drude's, unscreened. All electrons are taken to have one mean free path λ, which isn't calculated. Correlations that make electrons heavier are left out.", "These are the figures of the magnetic order that is given, and can change much with that order."], "caution": "The crystal's structure or ground state is in some doubt; see the notes after the results.", "structure": {"cell": {"a": 4.521, "c": 10.606}, "sites": [["Sr", "2g", 0, 0.5, 0.2563], ["Rh", "1a", 0, 0, 0], ["Rh", "1b", 0.5, 0.5, 0], ["Rh", "2g", 0, 0.5, 0.6303], ["Au", "1c", 0.5, 0.5, 0.5], ["Sb", "1d", 0, 0, 0.5], ["Sb", "2g", 0, 0.5, 0.8712]], "relaxed_in": "r²SCAN", "starting_structure": "a calculated one from the Alexandria database"}, "values": {"plasma_frequency_eV": 3.19, "rms_fermi_velocity_1e5_m_per_s": 3.61, "resistivity_times_mean_free_path_1e-16_ohm_m2": 18.4, "lowest_plasma_frequency_eV": 2.41, "highest_plasma_frequency_eV": 3.52, "resistivity_times_mean_free_path_along_best_axis_1e-16_ohm_m2": 15.0, "resistivity_times_mean_free_path_along_worst_axis_1e-16_ohm_m2": 33.4}, "ground_state": {"method": "r²SCAN", "program": "dft", "energy_above_hull_meV_per_atom": 31, "magnetic_order": "antiferromagnetic", "kind_of_order_is_decided_in_this_method": false}, "notes_on_the_results": {"notes": ["The plasma frequency is 3.52 eV in the ab plane and 2.41 along c, with a root mean square of 3.19. On their own k-mesh, these sums have 0.65 states per eV and atom at the Fermi level.", "The resistivity times λ is 15.0 × 10⁻¹⁶ Ω m² in the ab plane and 33.4 along c, with a harmonic mean of 18.4.", "The remaining notes are on the crystal's structure and ground state.", "The magnetic order is undecided, since the lowest states are too close to rank with confidence. DFT often gives a metal weak moments that the real one lacks, so this one's may not be real."]}, "run_times": {"this_property": ["r²SCAN single point with band energies, 12 runs (20 atoms, 256 k-points, spin-polarised): from 78 s (bands at 33 k-points) to 6.0 min (bands at 320 k-points) on 16 vCPUs (AMD EPYC), summing to 45 min.", "BoltzTraP2, band interpolation and Boltzmann transport, 5 runs (20 atoms, 32 bands): from 4 s (33 irreducible k-points) to 13 s (814 irreducible k-points) on 4 vCPUs (Intel Xeon), summing to 34 s.", "Together these used 12 vCPU-hours."]}}